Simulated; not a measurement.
{"formula": "InAlTeO6", "space_group": "P-31c", "property": "lattice thermal conductivity", "of": {"temperature_K": 600}, "method": {"name": "the phonons' Boltzmann equation with three-phonon, four-phonon and isotope scattering, and wave-like tunnelling between branches, on forces from r²SCAN", "program": "The DFT code, phono3py 4.13 and FourPhonon 1.3, with our own scripts for the force constants", "known_error": "In our test of r²SCAN near 300 K on 44 crystals that are bonded in three dimensions, it lay typically 13% above single crystals' measured values and 50% above polycrystals', and one in ten was off by a factor of 2."}, "notes": ["The crystal is taken as perfectly ordered, and any mixing of its elements on one kind of site, as in a solid solution, would usually lower the conductivity, and greatly if their masses differ widely.", "The conductivity is a mean over directions, for the perfect lattice as it is at 0 K, whether or not that survives to this temperature.", "The force constants were fitted to the forces in 78 randomly displaced supercells, with Born charges found by perturbation theory with r²SCAN.", "The strongest bonds set the cubic forces' share, which says little of a loosely held atom.", "The carriers' medians are weighted by the heat that each mode carries, and that of the free path needn't be the product of the other two. These medians follow whichever modes still carry the heat, so more scattering can raise them.", "Branches are counted from the lowest at each wavevector.", "The phonons' mesh has 405 wavevectors, and a listed mode's share of the heat is that of all its equivalent wavevectors together. The modes nearest Γ also stand for the longer waves that the mesh misses, so their shares, and those of the lowest frequencies, depend on the mesh.", "Tunnelling between branches is in the conductivity, and is left out of the shares of the heat and of the medians.", "Wavevectors q are in the reciprocal axes of the conventional cell.", "The values leave out spin–orbit coupling.", "The remaining notes are on the crystal's structure and ground state.", "The gap in r²SCAN is typically 20 to 30% too narrow, by our tests."], "values": {"conductivity_W_per_m_K": 7.1, "conductivity_by_axis_W_per_m_K": {"a": 7.3, "b": 7.3, "c": 6.7}, "isotopically_pure_conductivity_W_per_m_K": 7.2, "conductivity_in_100_nm_grains_W_per_m_K": 5.1, "conductivity_by_axis_within_one_100_nm_grain_W_per_m_K": {"a": 5.3, "b": 5.3, "c": 4.7}, "frequency_below_which_heat_is_carried_in_100_nm_grains_cm-1": {"50%": 104, "90%": 288}, "percent_of_heat_by_the_lowest_three_branches_in_100_nm_grains": 57, "lattice_thermal_diffusivity_mm2_per_s": 2.1, "isochoric_heat_capacity_MJ_per_m3_K": 3.38, "heat_carriers": {"median_free_path_nm": 27, "median_speed_km_per_s": 3.6, "median_lifetime_ps": 6.8, "percent_of_heat_capacity_that_carries_half_the_heat": 0.9}, "frequency_below_which_heat_is_carried_cm-1": {"50%": 85, "90%": 235}, "percent_of_heat_by_frequency_cm-1": {"0 to 50": 22, "50 to 100": 36, "100 to 150": 24, "150 to 200": 5, "200 to 250": 3, "250 to 300": 3, "300 to 350": 1, "350 to 400": 2, "over 400": 4}, "percent_of_heat_by_branch": {"1": 22, "2": 19, "3": 25, "4": 7, "5": 8, "6": 3, "7 to 54": 16}, "modes_that_carry_the_most_heat": [{"branch": 1, "at": "q = (1/9, 0, 1/5)", "equivalent_wavevectors": 12, "frequency_cm-1": 42, "speed_km_per_s": 3.6, "lifetime_ps": 39, "percent_of_heat": 7.2}, {"branch": 3, "at": "q = (1/9, 0, 0)", "equivalent_wavevectors": 6, "frequency_cm-1": 64, "speed_km_per_s": 7.2, "lifetime_ps": 16, "percent_of_heat": 7.1}, {"branch": 3, "at": "q = (1/9, 0, 1/5)", "equivalent_wavevectors": 12, "frequency_cm-1": 77, "speed_km_per_s": 6.7, "lifetime_ps": 8.3, "percent_of_heat": 5.3}, {"branch": 3, "at": "q = (0, 0, 1/5)", "equivalent_wavevectors": 2, "frequency_cm-1": 45, "speed_km_per_s": 6.1, "lifetime_ps": 50, "percent_of_heat": 4.8}, {"branch": 2, "at": "q = (1/9, 0, 1/5)", "equivalent_wavevectors": 12, "frequency_cm-1": 44, "speed_km_per_s": 4.0, "lifetime_ps": 17, "percent_of_heat": 3.9}, {"branch": 2, "at": "q = (1/9, 0, 0)", "equivalent_wavevectors": 6, "frequency_cm-1": 36, "speed_km_per_s": 4.2, "lifetime_ps": 19, "percent_of_heat": 3.0}, {"branch": 1, "at": "q = (1/9, 0, 0)", "equivalent_wavevectors": 6, "frequency_cm-1": 32, "speed_km_per_s": 3.7, "lifetime_ps": 20, "percent_of_heat": 2.4}, {"branch": 5, "at": "q = (1/9, 0, 2/5)", "equivalent_wavevectors": 12, "frequency_cm-1": 106, "speed_km_per_s": 5.7, "lifetime_ps": 5.8, "percent_of_heat": 2.1}], "heat_capacity_weighted_anharmonic_linewidth_percent_of_frequency": 1.8, "cubic_forces_at_classical_thermal_displacements_percent_of_harmonic": 17, "four_phonon_percent_of_heat_carrying_phonons_scattering": 5, "tunnelling_percent_of_conductivity": 6}, "structure": {"cell": {"a": 4.998, "c": 9.197}, "sites": [["In", "2b", 0, 0, 0], ["Al", "2c", "1/3", "2/3", 0.25], ["Te", "2d", "2/3", "1/3", 0.25], ["O", "12i", 0.0031, 0.3611, 0.1371]], "relaxed_in": "r²SCAN", "starting_structure": "a calculated one from the Alexandria database"}, "ground_state": {"method": "r²SCAN", "program": "dft", "energy_above_hull_meV_per_atom": 12, "magnetic_order": "none"}, "notes_on_the_results": {"notes": ["The conductivity would be 6% higher without four-phonon scattering, and unchanged in the relaxation-time approximation.", "Our own correction for the longest sound waves, which phono3py's mesh samples poorly, gives 14% of the conductivity.", "The grains' walls are taken to scatter every phonon. The conductivity in grains includes 0.44 W/(m K) of tunnelling, which was calculated again with the walls' scattering added to the modes' widths. The values by axis within one grain include tunnelling.", "Tunnelling isn't calculated again for the mean values without four-phonon scattering and with one isotope of each element, but is held at 0.44 W/(m K).", "By the fitted force constants, the lowest optical mode at Γ is 116 cm⁻¹, moving the atoms mostly perpendicular to c, with 55% of its kinetic energy on Te, 34% on O and 11% on Al; and the lowest mode of the waves that double the cell, at A, is 67 cm⁻¹, moving the atoms mostly perpendicular to c, with 36% of its kinetic energy on Te, 30% on In and 26% on O. A mode can be low because its atoms are heavy, so these shares needn't show which atom is held most loosely.", "A separate calculation of its harmonic spectrum, by frozen waves, found no imaginary mode at its own wavevectors."]}, "run_times": {"this_property": ["Drawing of randomly displaced supercells: 2 s on 4 vCPUs (AMD EPYC).", "r²SCAN single point, 66 runs: from 6 s (72 atoms, 6 k-points) to 18 s (90 atoms, 6 k-points) on 16 vCPUs (AMD EPYC), summing to 13 min.", "r²SCAN single point, 16 runs (54 atoms): from 14 s (6 k-points) to 26 s (2×2×2 k-mesh) on 4 vCPUs (AMD EPYC), summing to 5.5 min.", "r²SCAN DFPT permittivity and Born charges with their ground state (18 atoms, 75 k-points, further k-points of its own for the field's response): 14 s on 16 vCPUs (AMD EPYC).", "phono3py and FourPhonon, phonon Boltzmann transport with three-phonon scattering and randomly sampled four-phonon processes, after a fit of force constants to given forces (18 atoms, 405 three-phonon q-points): 4.1 min on 16 vCPUs (AMD EPYC).", "Together these used 4.9 vCPU-hours."]}}